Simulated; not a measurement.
{"formula": "AgCd2GaS4", "space_group": "Pmn2_1", "property": "point defect", "of": {"defect": "Mn on Ga's site"}, "method": {"name": "r²SCAN supercell at one k-point, searched from several starting structures in PBEsol, corrected for its size, and set against HSE06's band edges", "program": "VASP 6.6.1, with our DFT code for the band edges and the permittivity, and pydefect 0.10.1 for the correction", "known_error": "Twenty-nine levels of Ti to Cu, nearly all in tetrahedral semiconductors, were 0.2 eV from measured ones on average, but both in gaps of over 3.5 eV were 0.8 too high; formation energies were 0.5 eV off for Schottky and Frenkel pairs, nearly all in halides, and a like calculation of neutral oxygen vacancies was 0.8 eV off."}, "notes": ["Charges from +4 to −2 were calculated, in a supercell of 48 atoms whose images lie 9.6 Å apart. There, at one mean-value k-point, away from Γ, VASP relaxed 30 defect structures with PBEsol, and then, with r²SCAN, the best at each charge that the defect held. A relaxation stops, often at its first step in the second functional, once it is predicted to gain under 4 meV more in the first or 8 meV in the second, and that gain is counted. One that runs out of steps may have up to 50 meV left. The size correction (after Kumagai and Oba) uses a static permittivity of 8.8 to 9.2 by axis.", "The remaining notes are on the crystal's structure and ground state.", "r²SCAN puts Cu's and Ag's filled d levels too high, so such a compound's gap is typically 0.6 to 1.1 eV too narrow, and can close."], "caution": "Some of these results are doubtful; see the notes after them.", "values": {"host_band_gap_eV": 2.22, "stable_charges": [2, 1, 0, -1], "transition_levels": [{"charges": "+2/+1", "above_valence_band_eV": 0.02, "below_conduction_band_eV": 2.2}, {"charges": "+1/0", "above_valence_band_eV": 0.49, "below_conduction_band_eV": 1.73}, {"charges": "0/-1", "above_valence_band_eV": 1.07, "below_conduction_band_eV": 1.15}], "formation_energy_with_fermi_level_at_valence_band_top_eV": {"+2": 0.11, "+1": 0.13, "0": 0.62, "-1": 1.69}, "formation_energy_with_fermi_level_in_mid_gap_eV": 0.58, "growth_for_these_energies": {"favours_the_defect": "most", "chemical_potentials_from_elements_at_0_K_eV": {"Mn": -2.1, "Ga": -2.15}, "in_equilibrium_with": ["solid CdS from the Materials Project", "solid Ag₂S from the Materials Project", "solid MnS from the Materials Project", "solid AgMn₂S₄ (structure by analogy)"]}, "unpaired_electrons": {"+2": 2, "+1": 3, "0": 4, "-1": 5}, "capture_of_a_carrier": {"charge_before": 0, "captures": "electron", "zero_phonon_line_eV": 1.15, "relaxation_energy_eV": 0.28, "mean_phonon_energy_meV": 35, "huang_rhys_factor": null, "classical_barrier_to_nonradiative_capture_eV": null, "emission_peak_if_radiative_eV": 0.87, "emission_width_at_300_K_eV": 0.3}}, "structure": {"cell": {"a": 8.178, "b": 6.926, "c": 6.631}, "sites": [["Ag", "2a", 0, 0.1596, 0], ["Cd", "4b", 0.2472, 0.3239, 0.496], ["Ga", "2a", 0, 0.8228, 0.4998], ["S", "2a", 0, 0.1338, 0.6146], ["S", "2a", 0, 0.8201, 0.1557], ["S", "4b", 0.2324, 0.6749, 0.6125]], "relaxed_in": "r²SCAN", "starting_structure": "a measured one from the Crystallography Open Database"}, "ground_state": {"method": "r²SCAN", "program": "our DFT code", "energy_above_hull_meV_per_atom": 0, "magnetic_order": "none"}, "notes_on_the_results": {"notes": ["Aligned by the mean electrostatic potential, HSE06's valence-band top lies 0.45 eV below r²SCAN's, and its conduction-band bottom 0.21 eV above r²SCAN's, whose gap is 1.57 eV with the supercell's settings. Unless it is said below, a deep level stays put while those edges move, so its depth changes by that edge's shift.", "At a charge of +2, with two unpaired electrons and 75% of the atoms' spin on one Mn, it has 4 S at 2.20 Å, where Ga had 4 S at 2.28 Å. At a charge of +1, with three unpaired electrons and 84% of the atoms' spin on one Mn, it has 4 S at 2.24 Å, where Ga had 4 S at 2.28 Å. At a charge of 0, with four unpaired electrons and 93% of the atoms' spin on one Mn, it has 4 S at 2.31 Å, where Ga had 4 S at 2.28 Å. At a charge of −1, with five unpaired electrons and 96% of the atoms' spin on one Mn, it has 4 S at 2.39 Å, where Ga had 4 S at 2.28 Å.", "At a charge of 0 the defect can capture an electron from the conduction-band bottom, which frees 1.15 eV. The atoms then move, by 2.3 amu^½ Å in mass-weighted distance, and give 0.28 eV to phonons, so the emission peaks at 0.87 eV. Of that relaxation, 0.10 eV is the correction for the cell's size, mostly for the ions' polarisation beyond it. The motion and its forces are only those within the cell. By the forces that set off that motion, the phonons' mean energy is 35 meV. That makes the band 0.23 eV wide at half its height in the cold, and 0.30 eV at 300 K. The classical barrier to capture and the Huang–Rhys factor are too sensitive to the small forces that were left on the initial structure to be given. Any error in HSE06's gap passes into these energies. Stiff modes rule the phonons' mean energy, so a Huang–Rhys factor made from it would be a lower bound. This isn't the light of a transition within Mn's own d or f shells, which wasn't calculated. In our tests in GaN, this method's emission peaks were 0.15 to 0.9 eV too low.", "Where Mn has a partly filled d or f shell, its levels are less sure, since r²SCAN misplaces such a shell. That near the valence-band top, and at so high a charge, (+2/+1) may not lie in the gap at all, given the error of the correction for the cell's size.", "With the Fermi level at the valence-band top, the formation energy is 2.02 eV at a charge of +4. By these runs that charge is never stable, and in a larger cell the defect may not keep it.", "Elemental Mn is taken as antiferromagnetic, body-centred cubic δ-Mn. That came out below α-Mn, the real form at room temperature, in the collinear magnetic orders that we calculated. With the Fermi level less than 0.53 eV below the conduction-band bottom its energy is below zero, so it would form until it had pushed the Fermi level back.", "The level (+2/+1) lies inside r²SCAN's own valence band, and would leave the gap if it moved with that edge to HSE06's. Only the nearest neighbours are listed, so longer bonds may be left out."]}, "run_times": {"this_property": ["Our DFT code, r²SCAN single point (16 atoms, 36 k-points): 11 s on 4 vCPUs (AMD EPYC).", "Our DFT code, HSE06 single point (16 atoms, 36 k-points): 1.9 min on 16 vCPUs (AMD EPYC).", "Our DFT code, r²SCAN single point with band energies (16 atoms, 54 k-points, bands at 4 k-points): 26 s on 4 vCPUs (AMD EPYC).", "Our DFT code, r²SCAN DFPT Γ-point phonons, permittivity and Born charges with their ground state (16 atoms, 48 k-points, 180-point k-mesh for the density and further k-points of its own for the field's response): 3.2 min on 16 vCPUs (AMD EPYC).", "pydefect, finite-size charge corrections, 32 runs: 2 to 5 s each on 4 vCPUs, summing to 83 s.", "Its runs, timed or not, include those on the perfect crystal, and any on an element, but not those behind its hull of competing phases."]}}